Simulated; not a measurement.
{"formula": "Ag2CoAlF7", "space_group": "P-1", "property": "lattice thermal conductivity", "of": {"temperature_K": 300}, "method": {"name": "harmonic phonons by finite displacements in r²SCAN+U", "program": "Our DFT code for the forces and phonopy 4.13 for the interpolation, with our own scripts for the force constants and sums", "known_error": "In our tests of r²SCAN, 11 of 136 crystals with a measured structure had an imaginary mode, and in 7 crystals whose lowest mode was at 20i to 73i cm⁻¹, VASP's lay within 9 cm⁻¹ of it."}, "notes": ["Wavevectors q are in the reciprocal axes of the conventional cell.", "The remaining notes are on the crystal's structure and ground state.", "In our tests on five chlorides and bromides, the gap in r²SCAN with a U was up to 1.5 eV too narrow. We have tested no fluoride, whose gap may be several eV too narrow.", "r²SCAN+U can choose the wrong magnetic order, or give one to a crystal that really has none.", "With a U, an order of the d orbitals can distort a crystal far more than it really does."], "caution": "Some of these results are doubtful; see the notes after them.", "structure": {"cell": {"a": 7.215, "b": 7.265, "c": 7.282, "alpha": 88.22, "beta": 60.38, "gamma": 60.71}, "sites": [["Ag", "1a", 0, 0, 0], ["Ag", "1b", 0, 0, 0.5], ["Ag", "1c", 0, 0.5, 0], ["Ag", "1d", 0.5, 0, 0], ["Co", "1g", 0, 0.5, 0.5], ["Co", "1h", 0.5, 0.5, 0.5], ["Al", "1e", 0.5, 0.5, 0], ["Al", "1f", 0.5, 0, 0.5], ["F", "2i", 0.1294, 0.6218, 0.6202], ["F", "2i", 0.2336, 0.1835, 0.4813], ["F", "2i", 0.2659, 0.7945, 0.1255], ["F", "2i", 0.2725, 0.435, 0.1811], ["F", "2i", 0.3115, 0.1271, 0.7952], ["F", "2i", 0.3852, 0.8205, 0.5623], ["F", "2i", 0.3984, 0.5127, 0.8163]], "relaxed_in": "r²SCAN+U (U = 2.3 eV on Co)", "starting_structure": "a calculated one from the Materials Cloud three-dimensional crystals database, as copied in the data set Massive Atomic Diversity"}, "values": {"conductivity_W_per_m_K": null}, "ground_state": {"method": "r²SCAN+U", "program": "our DFT code", "energy_above_hull_meV_per_atom": 6, "magnetic_order": "ferrimagnetic"}, "notes_on_the_results": {"notes": ["No conductivity was calculated, since the Boltzmann equation needs every phonon to be real.", "There are imaginary modes at 5 of the 8 wavevectors that were calculated. The lowest calculated mode is 19i cm⁻¹ at q = (1/2, 1/2, 1/2). It has 65% of its kinetic energy on Ag and 35% on F. So the crystal would probably distort at 0 K, unless zero-point motion prevents it. Heat can make such a structure stable, which harmonic phonons can't show.", "Its d or f orbitals are ordered, and how its modes split depends on which of their states the search found.", "The remaining notes are on the crystal's structure and ground state.", "The crystal's structure is within 0.1 Å of space group C2/c.", "The crystal's relaxation began in space group Imma with 22 atoms in the primitive cell, and didn't keep that symmetry.", "Its opposed Co moments are equal, as in an antiferromagnet, and it counts as ferrimagnetic only because no symmetry relates their sites."]}, "run_times": {"this_property": ["Our DFT code, r²SCAN+U single point, 323 runs (spin-polarised): from 63 s (22 atoms, 192 k-points) to 7.3 min (44 atoms, 96 k-points) on 16 vCPUs (AMD EPYC), summing to 17 h.", "Our DFT code, PBEsol+U single point, 3 runs (22 atoms, spin-polarised): from 12 s (48 k-points) to 28 s (5×5×5 k-mesh) on 16 vCPUs, summing to 61 s.", "Our DFT code, PBEsol+U single point, 2 runs (22 atoms, 3×3×3 k-mesh, spin-polarised, light settings): 14 s each on 4 vCPUs (AMD EPYC).", "Our DFT code, PBEsol+U search for the lowest filling of the orbitals, 2 runs (22 atoms, 12 k-points, spin-polarised, light settings): 15 to 82 s each on 4 vCPUs (AMD EPYC).", "Our DFT code, PBEsol+U relaxation (22 atoms, 48 k-points, spin-polarised, 6 steps): 26 s on 16 vCPUs (AMD EPYC).", "Our DFT code, PBEsol+U single point with band energies, 2 runs (22 atoms, 5×5×5 k-mesh, spin-polarised): 21 s (bands at 7 k-points) and 38 s (bands at 112 k-points) on 16 vCPUs (AMD EPYC).", "Our DFT code, PBEsol+U DFPT permittivity and Born charges with their ground state (22 atoms, 4×4×4 k-mesh, 4×4×4 k-mesh for the field's response in a reduced basis, spin-polarised): 4.7 min on 16 vCPUs (AMD EPYC).", "phonopy, phonon spectrum and thermal properties from given force constants (22 atoms): 12 s on 4 vCPUs (AMD EPYC).", "phonopy, phonon density of states from given force constants (22 atoms): 5 s on 4 vCPUs (AMD EPYC).", "Together these used 277 vCPU-hours."]}}